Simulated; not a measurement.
{"formula": "La5Pd2Au5", "space_group": "C2/m", "property": "plasma frequency and Fermi velocity", "method": {"name": "r²SCAN", "program": "The DFT code and BoltzTraP2 26.3.1", "known_error": "In our tests on 28 metals, its plasma frequencies missed the measured ones by 13% in the median and were mostly too high, most of all in the magnets Fe and FeSn, at 1.7 and 2.6 times the measured."}, "notes": ["BoltzTraP2 interpolated the bands from 4004 irreducible k-points. The sums over the Fermi surface are at 300 K, without spin–orbit coupling. The plasma frequency is Drude's, unscreened. All electrons are taken to have one mean free path λ, which isn't calculated. Correlations that make electrons heavier are left out."], "structure": {"cell": {"a": 16.981, "b": 4.143, "c": 11.931, "beta": 132.79}, "sites": [["La", "2a", 0, 0, 0], ["La", "4i", 0.0997, 0, 0.4044], ["La", "4i", 0.1959, 0, 0.8128], ["Pd", "4i", 0.372, 0, 0.7481], ["Au", "2d", 0, 0.5, 0.5], ["Au", "4i", 0.2646, 0, 0.3339], ["Au", "4i", 0.4197, 0, 0.1371]], "relaxed_in": "r²SCAN", "starting_structure": "a calculated one from the Alexandria database"}, "values": {"plasma_frequency_eV": 3.02, "rms_fermi_velocity_1e5_m_per_s": 3.9, "resistivity_times_mean_free_path_1e-16_ohm_m2": 22.4, "lowest_plasma_frequency_eV": 2.3, "highest_plasma_frequency_eV": 3.61, "resistivity_times_mean_free_path_along_best_axis_1e-16_ohm_m2": 16.1, "resistivity_times_mean_free_path_along_worst_axis_1e-16_ohm_m2": 35.4}, "ground_state": {"method": "r²SCAN", "program": "dft", "energy_above_hull_meV_per_atom": 21, "magnetic_order": "none"}, "notes_on_the_results": {"notes": ["The plasma frequency is 3.61 eV along b, 3.01 at 13° from a and 2.30 at 13° from the normal to the ab plane, with a root mean square of 3.02. On their own k-mesh, these sums have 0.59 states per eV and atom at the Fermi level.", "The resistivity times λ is 16.1 × 10⁻¹⁶ Ω m² along b, 22.7 at 12° from a and 35.4 at 12° from the normal to the ab plane, with a harmonic mean of 22.4."]}, "run_times": {"this_property": ["r²SCAN single point with band energies, 14 runs (12 atoms, 160 k-points): from 21 s (bands at 88 k-points) to 64 s (bands at 800 k-points) on 16 vCPUs (AMD EPYC), summing to 11 min.", "BoltzTraP2, band interpolation and Boltzmann transport, 4 runs (12 atoms, 8 bands): from 3 s (88 irreducible k-points) to 8 s (1,453 irreducible k-points) on 4 vCPUs (AMD EPYC), summing to 17 s.", "BoltzTraP2, band interpolation and Boltzmann transport (12 atoms, 8 bands, 4,004 irreducible k-points): 41 s on 32 vCPUs (AMD EPYC).", "Together these used 3.2 vCPU-hours."]}}